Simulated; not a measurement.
{"formula": "BaCu2S2", "space_group": "I4/mmm", "property": "Seebeck coefficient against doping and temperature", "of": {"carriers": "holes"}, "method": {"name": "Boltzmann equation at a constant relaxation time, on r²SCAN's bands with spin–orbit coupling", "program": "The DFT code and BoltzTraP2 26.3.1", "known_error": "In our tests on 18 doped crystals with gaps under 1 eV in r²SCAN, it missed 76 measured coefficients by 24 μV/K in the median, and nine in ten by under 100."}, "notes": ["BoltzTraP2 interpolated the bands from 167 k-points that symmetry leaves distinct, and misses further points near the edges by about 1 meV.", "Each mass is that of one parabolic band with as many holes and the same conductivity or Seebeck coefficient. Those are of the holes alone, and count the undoped crystal's own among them.", "The values without an axis are for grains of all orientations side by side.", "While one sign of carrier conducts, the coefficient depends on how the relaxation time changes with energy, and not on its length. The second set of values has scattering in proportion to the density of states, which in doped crystals missed measurements by more, nearly always falling short, and sometimes had the wrong sign.", "Doping only moves the Fermi level in the static crystal's bands, which is crude at 10²¹ per cm³. Phonon drag and polarons are left out, and whether the crystal can be so doped or so heated isn't calculated.", "The remaining notes are on the crystal's structure and ground state.", "A real form can lie above another if it is made at high pressure or temperature. DFT can also misrank two forms, as r²SCAN puts rutile above anatase, and hcp Co above bcc.", "r²SCAN puts Cu's and Ag's filled d levels too high, so such a compound's gap is typically 0.6 to 1.1 eV too narrow, and can close."], "caution": "Some of these results are doubtful; see the notes after them.", "values": {"net_doping_per_cm3": [1e+18, 1e+19, 1e+20, 1e+21], "seebeck_coefficient_microvolt_per_K": {"300 K": [684, 487, 295, 131], "600 K": [666, 583, 387, 198], "900 K": [-235, 336, 425, 233]}, "seebeck_coefficient_with_scattering_by_density_of_states_microvolt_per_K": {"300 K": [567, 371, 190, 98], "600 K": [-236, 497, 330, 166], "900 K": [-423, -385, 316, 202]}, "seebeck_coefficient_by_axis_microvolt_per_K": {"a": {"300 K": [676, 479, 287, 125], "600 K": [640, 578, 383, 196], "900 K": [-278, 288, 423, 234]}, "c": {"300 K": [733, 535, 339, 156], "600 K": [782, 603, 405, 206], "900 K": [430, 592, 432, 232]}}, "conductivity_over_relaxation_time_1e18_per_ohm_m_s": {"300 K": [0.017, 0.17, 1.6, 13], "600 K": [0.014, 0.13, 1.3, 12], "900 K": [0.17, 0.17, 1.2, 12]}, "conductivity_over_relaxation_time_by_axis_1e18_per_ohm_m_s": {"a": {"300 K": [0.021, 0.21, 2.0, 15], "600 K": [0.018, 0.16, 1.6, 15], "900 K": [0.24, 0.21, 1.5, 14]}, "c": {"300 K": [0.0072, 0.072, 0.73, 7.4], "600 K": [0.0077, 0.076, 0.76, 7.7], "900 K": [0.031, 0.08, 0.74, 7.3]}}, "undoped_seebeck_coefficient_microvolt_per_K": {"600 K": -436, "900 K": -292}, "undoped_seebeck_coefficient_with_scattering_by_density_of_states_microvolt_per_K": {"600 K": -607, "900 K": -411}, "undoped_seebeck_coefficient_by_axis_microvolt_per_K": {"a": {"600 K": -476, "900 K": -326}, "c": {"600 K": 262, "900 K": 353}}, "undoped_conductivity_over_relaxation_time_1e18_per_ohm_m_s": {"600 K": 0.01, "900 K": 0.19}, "undoped_conductivity_over_relaxation_time_by_axis_1e18_per_ohm_m_s": {"a": {"600 K": 0.014, "900 K": 0.27}, "c": {"600 K": 0.0016, "900 K": 0.028}}, "undoped_carriers_of_each_sign_per_cm3": {"600 K": 1.2e+17, "900 K": 2.5e+18}, "fermi_level_below_the_valence_band_top_eV": {"300 K": [-0.13, -0.07, -0.01, 0.07], "600 K": [-0.34, -0.22, -0.1, 0.04], "900 K": [-0.47, -0.38, -0.2, -0.01]}, "conductivity_mass_in_electron_masses": {"300 K": [1.7, 1.7, 1.8, 2.2], "600 K": [2.1, 2.1, 2.2, 2.3], "900 K": [2.3, 2.3, 2.3, 2.4]}, "seebeck_mass_in_electron_masses": {"300 K": [4.4, 4.4, 4.5, 5.1], "600 K": [4.7, 4.7, 4.7, 4.7], "900 K": [4.4, 4.4, 4.3, 4.2]}, "highest_power_factor_over_relaxation_time_1e10_W_per_m_K2_s": {"300 K": 22, "600 K": 49, "900 K": 65}, "doping_at_that_power_factor_per_cm3": {"300 K": 8e+20, "600 K": 1e+21, "900 K": 1e+21}, "seebeck_coefficient_at_that_power_factor_microvolt_per_K": {"300 K": 145, "600 K": 198, "900 K": 233}, "gap_of_these_bands_eV": 0.73}, "structure": {"cell": {"a": 3.888, "c": 12.639}, "sites": [["Ba", "2a", 0, 0, 0], ["Cu", "4d", 0, 0.5, 0.25], ["S", "4e", 0, 0, 0.3599]], "relaxed_in": "r²SCAN", "starting_structure": "a calculated one from the Materials Project"}, "ground_state": {"method": "r²SCAN", "program": "dft", "energy_above_hull_meV_per_atom": 19, "magnetic_order": "none"}, "notes_on_the_results": {"notes": ["The undoped crystal's own electrons and holes change the coefficient by 10 μV/K or more up to 10¹⁸ per cm³ at 600 K and up to 10¹⁹ at 900 K, and the second set's often at heavier doping and lower temperature too. Those values, of which some even have their sign reversed, hang on the gap, and on giving electrons and holes the same relaxation time. r²SCAN usually makes a gap too narrow. HSE06 gives these bands a gap of 1.45 eV.", "The bands have a gap of 0.73 eV, against a gap of 0.74 eV without spin–orbit coupling.", "Within 0.3 eV of their top, the valence bands have maxima at Γ (one valley, shared by 2 bands), at a point near k = (0.11, 0.11, 1) (4 valleys, 0.03 eV lower) and at Γ (one valley, 0.09 eV lower). Here k is in the reciprocal axes of the conventional cell. Valleys with a barrier of under 15 meV between them count as one.", "The undoped values hang on the gap, and the coefficient above all on the assumption that electrons and holes have the same relaxation time. At 300 K the gap is too wide for the sums to give them.", "The highest power factor is sought among the dopings of 10¹⁷ to 10²¹ per cm³ that give the coefficient the carriers' own sign, and leave the Fermi level within 0.5 eV of the gap. At 600 and 900 K it is still rising at one of those limits.", "The remaining notes are on the crystal's structure and ground state.", "The crystal lies 19 meV per atom above another structure of this formula, one from our own calculations in space group P2_1/c.", "Another structure of this formula, a measured one (COD 1521193) in space group Pnma, lies 9 meV per atom below the crystal."]}, "run_times": {"this_property": ["r²SCAN+SOC single point with band energies, 2 runs (5 atoms, 243 k-points): 15 s (bands at 47 k-points) and 17 s (bands at 48 k-points) on 4 vCPUs (AMD EPYC).", "r²SCAN+SOC single point with band energies (5 atoms, 243 k-points, bands at 96 k-points): 10 s on 16 vCPUs (AMD EPYC).", "BoltzTraP2, band interpolation and Boltzmann transport (5 atoms, 5 bands, 167 irreducible k-points): 4 s on 4 vCPUs (AMD EPYC).", "BoltzTraP2, band interpolation and search for valleys (5 atoms, 5 bands, 167 irreducible k-points): 3 s on 4 vCPUs (AMD EPYC).", "Together these used 5.3 vCPU-minutes."]}}